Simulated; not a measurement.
{"formula": "ScCr2VO6", "space_group": "R3", "property": "spontaneous polarisation and its reversal", "method": {"name": "r²SCAN+U (U = 1 eV on Cr and 1 eV on V), with a search for a non-polar structure from which the Berry phase could be followed, at 0 K", "program": "The DFT code, with our own scripts for that search", "known_error": "The error of these figures isn't known, since our tests against measurement counted no such run."}, "notes": ["Of three far references that were found, DFT was given only the two that a learned potential, PET-OMat, chose after relaxing each itself. No value here is the potential's.", "References were sought only in the crystal's primitive cell. An antipolar order that needs a larger cell wasn't tried, and could lie far lower, even below the crystal.", "The search can miss a real ferroelectric, as in our tests it did NaNO₂, which reverses by turning its groups.", "The remaining notes are on the crystal's structure and ground state.", "In our tests on oxides, the gap in r²SCAN with a U missed measured ones by 0.5 eV on average, and was about as often too wide as too narrow.", "r²SCAN+U can choose the wrong magnetic order, or give one to a crystal that really has none."], "caution": "Some of these results are doubtful; see the notes after them.", "values": {"spontaneous_polarisation_μC_per_cm2": null, "switching_barrier_upper_bound_meV_per_atom": null, "polar_well_depth_upper_bound_meV_per_atom": null, "ideal_switching_field_upper_bound_MV_per_cm": null}, "structure": {"cell": {"a": 5.085, "c": 13.76}, "sites": [["Sc", "3a", 0, 0, 0], ["Cr", "3a", 0, 0, 0.2044], ["Cr", "3a", 0, 0, 0.7087], ["V", "3a", 0, 0, 0.5074], ["O", "9b", 0.031, 0.353, 0.7785], ["O", "9b", 0.0475, 0.6888, 0.2761]], "relaxed_in": "r²SCAN+U (U = 1 eV on Cr and 1 eV on V)", "starting_structure": "a calculated one from the Alexandria database"}, "ground_state": {"method": "r²SCAN+U", "program": "dft", "energy_above_hull_meV_per_atom": 32, "magnetic_order": "ferrimagnetic"}, "notes_on_the_results": {"notes": ["Those differ slightly, which adds to the error of any difference between the runs, and can by itself fail a check.", "This run failed a check, so its figures are only in these notes, as calculated, and aren't given as values. The non-polar structure that was found is so distant that, without a firm path to it, it says little of the polar well.", "No polarisation or barrier is given. The reference is a non-polar structure halfway to the reversed crystal, but a point on the way to it couldn't be calculated. Each atom is taken straight to a nearby place of its kind in the reversed copy, so routes on which a group turns far, and most on which layers slide, aren't tried.", "Relaxed with its symmetry held, the reference has space group C2/m, and came out 435 meV per atom above the crystal.", "With its own axes and origin, it has a = 8.141 Å, b = 5.876 Å, c = 5.172 Å and beta = 123.36°, with Sc at 2a (0, 0, 0), Cr at 2b (0, 0.5, 0), Cr at 2c (0, 0, 0.5), V at 2d (0, 0.5, 0.5), O at 4i (0.2589, 0, 0.5319) and O at 8j (0.0702, 0.2516, 0.8055).", "Another reference, in space group C2/m, lies 435 meV per atom above the crystal. It gives no polarisation, since the moments change on the way to it.", "The reference lies so high that it says little of how firmly the crystal is polar, and no depth is given for the polar well.", "The search found only far references, which take a large shear, or a shift of over 1.2 Å for some atom or 0.56 Å as a root mean square. A real crystal may well not switch by so long a route.", "With a U this crystal's electrons have several states, which weren't searched again in the reference. That could therefore lie lower, so its energy, the well's depth and the field aren't given as values. Where a reference slides back into the crystal, it is relaxed again from a symmetric filling of the orbitals, which can leave it tens of meV per atom too high."]}, "run_times": {"this_property": ["The learned potential PET-OMat, screening of polarisation-switching paths (10 atoms, 3 paths): 24 s on 4 vCPUs (AMD EPYC).", "r²SCAN+U relaxation, 6 runs (10 atoms, spin-polarised): from 17 s (5×5×5 k-mesh, 3 steps) to 44 s (108 k-points, 13 steps) on 16 vCPUs (AMD EPYC), summing to 2.9 min.", "r²SCAN+U single point with band energies, 6 runs (10 atoms, 392 k-points, spin-polarised): from 20 s (bands at 44 k-points) to 30 s (bands at 15 k-points) on 16 vCPUs (AMD EPYC), summing to 2.6 min.", "r²SCAN+U single point with Berry-phase polarisation, 23 runs (10 atoms, 7×7×7 k-mesh, spin-polarised): 54 s to 2.8 min each on 16 vCPUs (AMD EPYC), summing to 35 min.", "r²SCAN+U single point with Berry-phase polarisation, 8 runs (10 atoms, 7×7×7 k-mesh, spin-polarised): 25 to 33 s each on 16 vCPUs (AMD EPYC), summing to 3.9 min.", "r²SCAN+U single point with Berry-phase polarisation (10 atoms, 7×7×7 k-mesh, spin-polarised): 22 s on 4 vCPUs (AMD EPYC).", "r²SCAN+U single point with Berry-phase polarisation, with its SCF unconverged, 2 runs (10 atoms, 7×7×7 k-mesh, spin-polarised): 3.1 to 5.7 min each on 16 vCPUs (AMD EPYC).", "Together these used 14 vCPU-hours."]}}